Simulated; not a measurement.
{"material": "amorphous Ge₂₆Si₇Te₆₇", "family": "selector and phase-change alloys", "design": {"base": "Te", "second": "Ge", "second_percent": 26, "third": "Si", "third_percent": 7, "fourth": null, "fourth_percent": 0}, "nominal_atomic_percent": {"Ge": 26.0, "Si": 7.0, "Te": 67.0}, "method": "One cell of this glass, which learned potentials quenched from the melt and DFT then relaxed. One cell's values scatter about the glass's. The melts were cooled under a load, which was chosen to bring six trial glasses near their measured densities. So fast a quench leaves more disorder than a real glass has, and the composition may really crystallise or unmix. VASP then calculated the cells in r²SCAN+rVV10 at one k-point, without spin. A learned potential proposes how the ions follow a strain or a field, and directions in which it slides are pinned. That can leave one cell's modulus a fifth too high. The moduli are Voigt's averages, an upper bound. Neighbours are counted within 0.4 Å of the sum of their covalent radii but not across four-membered rings, and their means are over the atoms. The mean bond length averages each kind of bond's median. The formation energy is from the elements' crystals and molecules, with no correction. The electrons' responses are plain r²SCAN's. The spectrum is of independent electrons on a finer mesh, with the empty bands raised by HSE06's shift. Tauc's line is fitted where α is 100,000 to 400,000 per cm. The index is at 1550 nm, from that spectrum alone. The index leaves out the defects' absorption, below the Tauc gap or under 0.25 eV in r²SCAN. A nearly gapless cell's index can be a fifth from the others'.", "check_against_measurements": {"summary": "Against measurements on chalcogenide films and glasses, this method's mean error, and its root-mean-square error in a change, were: density 3% low and 4% (32 cases, and 1 with no value); Young's modulus 14% low and 20% (32 cases); index 7% high and 11% (18 cases); dielectric constant κ 4% high and 24% (8 cases, and 2 with no value); Tauc gap 22% low and 29% (27 cases). Over amorphous materials of all sorts, they were 1% high and 2% for 50 bond lengths, and 1% high and 13% for 53 coordination numbers. Between like materials the Tauc gap did no better than predicting no change. There were too few cases to judge dielectric constant κ. No formation energy or thermal conductivity was compared.", "properties": {"density": {"bar": "met", "least_change_taken_as_resolved": "10%"}, "Young's modulus": {"bar": "missed, with an error in a change of 20%, against a bar of 13% and 44% for predicting no change", "least_change_taken_as_resolved": "22%"}, "refractive index": {"bar": "missed, with an error in a change of 11%, against a bar of 3.5% and 22% for predicting no change", "least_change_taken_as_resolved": "13%"}, "mean bond length": {"bar": "missed, with an error in a change of 2.7% among films, against a bar of 2% and 22% for predicting no change", "least_change_taken_as_resolved": "4%"}, "mean coordination number": {"bar": "missed, with an error in a change of 13% (15% among films), against a bar of 10% and 69% for predicting no change", "least_change_taken_as_resolved": "17%"}}, "failed": {"Tauc gap, between like materials": "an error in a change of 29%, against a bar of 9% and 24% for predicting no change"}}, "atoms_in_the_cell": {"Ge": 26, "Si": 7, "Te": 67}, "density_g_per_cm3": 5.17, "youngs_modulus_gpa": 19.348, "mean_coordination": 2.68, "mean_bond_length_angstrom": 2.651, "formation_energy_ev_per_atom": 0.046, "bulk_modulus_gpa": 15.239, "shear_modulus_gpa": 7.509, "failures": [], "structure_from_the_learned_potential": {"cubic_cell_side_angstrom": 15.026, "positions_angstrom": {"Ge": [[5.51, 6.268, 6.55], [3.075, 7.466, 6.592], [0.131, 1.809, 5.685], [8.105, 13.252, 10.762], [8.557, 11.963, 6.224], [12.673, 6.745, 1.971], [13.056, 10.3, 14.839], [12.852, 2.529, 8.462], [5.076, 7.799, 9.819], [13.842, 1.339, 0.842], [11.996, 6.37, 9.244], [1.952, 9.635, 10.686], [10.462, 9.298, 3.885], [14.097, 5.754, 6.123], [8.368, 5.387, 14.544], [5.366, 4.108, 9.608], [10.24, 9.094, 7.431], [5.362, 0.39, 0.691], [7.273, 12.435, 14.776], [14.725, 9.215, 9.76], [1.702, 13.513, 5.376], [10.804, 2.915, 0.778], [12.096, 4.959, 0.216], [7.187, 13.799, 3.487], [6.419, 0.137, 7.201], [4.624, 14.711, 13.513]], "Si": [[1.109, 6.944, 3.482], [5.685, 0.333, 11.427], [14.631, 12.532, 10.352], [9.809, 10.557, 1.905], [2.312, 2.201, 0.321], [4.761, 7.409, 3.443], [13.059, 9.4, 11.438]], "Te": [[9.499, 12.02, 8.749], [6.851, 6.228, 4.207], [1.464, 4.471, 14.685], [1.789, 11.409, 3.837], [8.232, 9.442, 5.345], [5.512, 8.649, 12.213], [9.025, 2.877, 4.81], [12.6, 2.811, 5.922], [10.861, 6.442, 6.934], [3.127, 5.521, 4.031], [14.255, 14.196, 5.667], [4.784, 12.171, 13.968], [7.694, 7.755, 0.366], [9.266, 2.883, 7.536], [12.033, 0.143, 9.255], [8.779, 11.64, 12.775], [4.145, 2.297, 11.033], [14.456, 12.446, 2.714], [10.466, 6.709, 3.379], [11.987, 1.621, 2.658], [2.577, 13.315, 7.818], [3.625, 9.655, 8.632], [3.444, 0.324, 4.422], [11.18, 1.633, 13.548], [12.049, 10.236, 5.696], [10.937, 8.422, 10.519], [10.26, 9.128, 14.907], [8.144, 0.787, 11.528], [0.51, 2.389, 8.44], [0.369, 8.189, 5.516], [4.609, 2.815, 1.164], [14.617, 6.731, 9.091], [10.899, 12.8, 1.854], [3.618, 0.837, 7.49], [7.539, 4.983, 10.773], [2.136, 0.416, 13.507], [0.955, 1.25, 2.252], [8.439, 3.629, 1.492], [4.146, 13.65, 2.182], [14.383, 5.126, 3.234], [4.39, 7.726, 0.995], [10.641, 5.745, 13.247], [7.162, 7.385, 8.349], [4.296, 9.35, 4.957], [13.552, 9.311, 2.277], [11.789, 4.01, 10.356], [9.431, 0.123, 7.7], [3.423, 5.804, 9.847], [7.917, 14.869, 0.667], [0.069, 12.175, 15.019], [12.543, 11.86, 11.688], [14.7, 15.001, 10.508], [6.07, 12.739, 6.001], [1.601, 8.443, 1.51], [1.445, 4.425, 6.687], [1.77, 12.071, 11.558], [6.642, 1.404, 4.541], [14.162, 8.303, 13.406], [13.932, 3.368, 13.992], [7.297, 10.937, 1.97], [5.59, 3.661, 7.079], [9.894, 13.604, 4.515], [6.591, 4.018, 13.197], [13.073, 14.442, 14.29], [14.561, 11.253, 8.132], [5.609, 13.343, 9.896], [2.817, 8.298, 12.751]]}}, "structure_relaxed_by_dft": {"cubic_cell_side_angstrom": 15.06, "positions_angstrom": {"Ge": [[5.614, 6.268, 6.623], [3.132, 7.605, 6.547], [0.243, 2.022, 5.743], [7.932, 13.174, 10.763], [8.375, 11.831, 6.263], [12.864, 6.617, 1.905], [13.034, 10.226, 14.895], [13.011, 2.632, 8.57], [5.167, 7.962, 9.772], [13.806, 1.223, 0.881], [11.971, 6.485, 9.228], [1.943, 9.815, 10.579], [10.461, 9.265, 3.81], [14.09, 5.793, 6.079], [8.39, 5.415, 14.593], [5.414, 4.235, 9.733], [10.291, 9.126, 7.264], [5.332, 0.392, 0.75], [7.292, 12.499, 14.907], [14.725, 9.411, 9.639], [1.703, 13.702, 5.278], [10.77, 2.894, 0.841], [12.149, 4.866, 0.242], [7.203, 13.843, 3.575], [6.436, 0.129, 7.232], [4.669, 14.832, 13.551]], "Si": [[1.247, 6.793, 3.512], [5.619, 0.371, 11.406], [14.605, 12.693, 10.431], [9.799, 10.574, 1.865], [2.268, 2.138, 0.408], [4.922, 7.168, 3.427], [13.069, 9.492, 11.364]], "Te": [[9.21, 11.652, 8.825], [7.036, 6.073, 4.293], [1.349, 4.388, 14.822], [1.728, 11.452, 3.911], [8.221, 9.295, 5.322], [5.517, 9.079, 12.089], [9.133, 2.791, 4.94], [12.736, 2.99, 6.036], [10.823, 6.451, 6.903], [3.241, 5.388, 4.201], [14.291, 14.505, 5.42], [4.79, 12.272, 14.109], [7.682, 7.825, 0.215], [9.397, 2.548, 7.654], [12.102, 0.235, 9.303], [8.777, 11.742, 12.877], [4.171, 2.445, 11.18], [14.329, 12.181, 2.801], [10.59, 6.69, 3.199], [11.95, 1.604, 2.728], [2.468, 13.553, 7.777], [3.67, 9.787, 8.525], [3.479, 0.357, 4.227], [11.025, 1.614, 13.601], [12.092, 10.283, 5.541], [10.894, 8.523, 10.527], [10.306, 9.157, 14.889], [8.09, 0.747, 11.277], [0.627, 2.417, 8.542], [0.454, 8.199, 5.436], [4.558, 2.805, 1.229], [14.594, 6.917, 8.959], [10.881, 12.816, 1.915], [3.731, 0.929, 7.525], [7.536, 5.232, 10.897], [2.158, 0.463, 13.533], [0.926, 1.046, 2.284], [8.492, 3.776, 1.622], [4.028, 13.58, 2.061], [14.498, 4.987, 3.297], [4.546, 7.155, 0.959], [10.7, 5.746, 13.354], [7.346, 7.38, 8.447], [4.41, 9.256, 4.734], [13.89, 9.11, 2.141], [11.871, 4.138, 10.401], [9.524, 14.854, 7.669], [3.475, 5.982, 9.826], [7.897, 14.961, 0.765], [14.95, 12.225, 0.052], [12.527, 11.927, 11.74], [14.62, 0.103, 10.719], [5.934, 12.743, 6.024], [1.787, 8.147, 1.442], [1.449, 4.589, 6.915], [1.765, 12.245, 11.523], [6.719, 1.376, 4.601], [14.149, 8.362, 13.329], [13.912, 3.258, 14.029], [7.263, 10.898, 1.989], [5.816, 3.67, 7.26], [9.84, 13.569, 4.684], [6.72, 3.944, 13.273], [12.826, 14.487, 14.312], [14.48, 11.547, 8.122], [5.383, 13.284, 10.064], [2.897, 8.548, 12.675]]}}, "run_times": ["melt and quench on a learned NEP in LAMMPS, and an anneal on PET-MAD-S 1.6, 6 runs (100 atoms): 783 to 1,145 s each on 4 vCPUs (AMD EPYC, Intel Xeon).", "r²SCAN+rVV10 relaxation in VASP, 6 runs (100 atoms): 620 to 1,574 s each on 16 vCPUs (AMD EPYC, Intel Xeon).", "r²SCAN response to a field in VASP, 2 runs (100 atoms): 1,472 to 2,142 s each on 16 vCPUs (AMD EPYC, Intel Xeon).", "r²SCAN+rVV10 force constants in VASP, 2 runs (100 atoms): 478 to 534 s each on 16 vCPUs (AMD EPYC).", "r²SCAN+rVV10 elastic constants in VASP, 6 runs (100 atoms): 1,007 to 1,399 s each on 16 vCPUs (AMD EPYC, Intel Xeon).", "HSE06 levels in VASP, 4 runs (100 atoms): 198 to 309 s each on 16 vCPUs (AMD EPYC, Intel Xeon).", "r²SCAN optical spectrum in VASP, 4 runs (100 atoms): 424 to 937 s each on 16 vCPUs (AMD EPYC, Intel Xeon).", "r²SCAN response to a field in VASP, with no result, 2 runs: 73 to 139 s each on 16 vCPUs (AMD EPYC, Intel Xeon)."]}